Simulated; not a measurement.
{"formula": "Cs3Tl2NpF9", "space_group": "P-3m1", "property": "Mössbauer parameters", "of": {"nucleus": "237Np"}, "method": {"name": "r²SCAN", "program": "dft", "known_error": "In our tests its isomer shifts missed 6 measured ones by 6 mm/s on average, of a range of 92."}, "notes": ["The parameters are for atoms at rest. They are calculated with harder PAW data than usual. Velocities are for the γ ray of 59.54 keV. They are calculated without the U, on the structure and in the magnetic order that r²SCAN+U gave. The coupling is eQVzz, for the ground level's tabulated quadrupole moment Q of +3886 mb (Stone, IAEA, INDC(NDS)-0833, 2021).", "The isomer shift is against NpAl₂, from the density at the nucleus by a straight line that is fitted to the measured shifts of 6 sites. So few sites, of which only one is in a metal, make the known error itself unsure. The one of Np(VI) was missed by 16 mm/s when it was left out of the fit. We haven't compared this nucleus's calculated couplings with measured ones.", "Spin–orbit coupling is left out, which can move the gradients at and beside Tl and Np. In our tests it moved some heavy elements' by next to nothing, and Bi's in Bi₂Se₃ by over half.", "The gradients are those of the magnetic state, whose order, uneven filling of the orbitals or slight distortion can give a site a gradient or an asymmetry that the structure's symmetry forbids.", "The remaining notes are on the crystal's structure and ground state.", "The ground state's moments on neptunium are the spins alone, without the orbital moments that spin–orbit coupling brings. The real moments on neptunium, and their order, may be quite different, or they may vanish.", "r²SCAN+U can choose the wrong magnetic order, or give one to a crystal that really has none."], "caution": "The crystal's structure or ground state is in some doubt; see the notes after the results.", "structure": {"cell": {"a": 7.04, "c": 8.726}, "sites": [["Cs", "1a", 0, 0, 0], ["Cs", "2d", "1/3", "2/3", 0.2575], ["Tl", "2d", "1/3", "2/3", 0.8252], ["Np", "1b", 0, 0, 0.5], ["F", "3e", 0.5, 0, 0], ["F", "6i", 0.1406, 0.8594, 0.6514]], "relaxed_in": "r²SCAN+U (U = 1 eV on Np)", "starting_structure": "a calculated one from the Alexandria database"}, "values": {"sites": {"Np": {"isomer_shift_mm_per_s": -6, "quadrupole_coupling_mm_per_s": null}}}, "ground_state": {"method": "r²SCAN+U", "program": "dft", "energy_above_hull_meV_per_atom": 63, "magnetic_order": "ferromagnetic", "kind_of_order_is_decided_in_this_method": false}, "notes_on_the_results": {"notes": ["At Np the calculation gives a quadrupole coupling eQVzz of −49.11 mm/s, from Vzz = −25.1 along c and η = 0, with Vzz in 10²¹ V/m².", "No quadrupole coupling is given as a value, since the f shell may be partly filled, and this calculation can't be relied on for which of its orbitals are filled.", "No hyperfine field is given, since at Np it usually comes mostly from the 5f electrons' orbital moment, which needs spin–orbit coupling.", "The remaining notes are on the crystal's structure and ground state.", "The magnetic order is undecided, since the lowest states are too close to rank with confidence. The spins lie 7.0 Å or more apart and hardly couple, so they would be paramagnetic at all but the lowest temperatures.", "The electrons with a U may settle in several states, and this is the lowest that a search found in this cell."]}, "run_times": {"this_property": ["r²SCAN single point (15 atoms, 36 k-points, spin-polarised): 53 s on 4 vCPUs (Intel Xeon).", "r²SCAN single point (15 atoms, 135 k-points, spin-polarised): 23 s on 16 vCPUs (Intel Xeon).", "r²SCAN single point with electric field gradients (15 atoms, 135 k-points, spin-polarised, 800 eV cutoff): 68 s on 16 vCPUs (Intel Xeon).", "Together these used 28 vCPU-minutes."]}}